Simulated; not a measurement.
{"conductor": "TiSi2 (C54)", "space_group": "Fddd", "boundary": "(011) twin boundary", "disorientation_deg": 88, "guest": "Al in place of Si", "series": ["The resistance that guests add to the (011) twin boundary of TiSi2 (C54)", "The resistance that Al adds to conductors' grain boundaries"], "method": "Landauer transmission at zero bias between two semi-infinite perfect crystals, from plane-wave PAW DFT in our DFT code, in r²SCAN, PBEsol and LAK (the meta-GGA of Lebeda, Aschebrock and Kümmel), all on one structure. The junction's potential comes from a slab of 98 atoms, with about 15 Å or more of each crystal, k-points that span 38 Å or more, a Gaussian smearing of 0.1 eV and no search for lower electronic states. Each crystal's potential comes from a bulk run of its own. The plane waves fade out smoothly around 360 eV in r²SCAN, 330 eV in PBEsol and 570 eV in LAK. The conductance per area, G, is averaged over the electrons' energies at 300 K, with the atoms at rest, and is summed over 1,614 inequivalent k-points in r²SCAN, which the program refined. With G₁ and G₂ the perfect crystals' ballistic conductances, the specific resistance is 1/G − (1/G₁ + 1/G₂)/2, a formula that takes the arriving electrons' directions to be randomised. 1 fΩ m² is 10⁻¹⁵ Ω m². Those sizes and methods are of the cell with 3.53 guests per nm². The clean boundary has the same cutoffs, in its own repeat.", "structure_found_by": "The clean boundary is flat, ordered and at 0 K. 1,394 trials on interatomic potentials, ranked by the learned potential PET-MAD, proposed its forms, at the crystal's own composition. r²SCAN relaxed the best in a periodic bicrystal, whose boundaries are about 12 Å apart, and this is the lowest that ended soundly, or the simplest that ties with it. It was then set between two perfect crystals at r²SCAN's lattice, which were held at the offset of that bicrystal's grains, and r²SCAN relaxed the 19 Å between them again, in a slab with about 7 Å or more of each. At 0.88 guests per nm², a learned potential proposed the guest's sites, r²SCAN relaxed 2 of them, and the lowest sound one was taken. Each denser cell starts from that site in a smaller repeat, with no new search, so it needn't be the lowest form at its coverage, and whether it would form wasn't calculated. Every cell was relaxed as a bicrystal with guests at one of its two boundaries, whose grains could part and slide, and then between perfect crystals as the clean one was. The guests are an ordered array, and not a random one. The dilute guest had no moment over 0.1 μB, so no cell has spin.", "tests": "On 15 ordered grain boundaries in 11 conductors, 25 Å of each crystal in the slab changed the resistance by at most 0.5%. Relaxing a region about 10 Å thicker around each of those boundaries changed its resistance by at most 2%. As a second code, SIESTA with TBtrans repeated 200 of our smaller ordered boundaries in PBEsol, on the same structures and by the same formula. Of those, 95 had a guest, and 183 were drawn at random. It gave no result on 2 more. Our DFT code's whole resistance differed from SIESTA's by a median 1.3%, and by at most 20%. In seven null tests, in which the guest was the host's own atom in a shaken supercell, the resistance came within 1.5% of the clean boundary's, and our margin for a real change is twice that. Without the refined run, what the guests add in the main method moved by a median 0.2% of the clean boundary's resistance, and by at most 3%, in 51 cells of 19 cases. A null test at copper's coherent twin was then 3.6% off, so without that run the margin is 7% at a boundary that reflects under a tenth.", "lab_check": "We found no usable measurement of what a known amount of an impurity adds to a boundary's resistance. On elemental metals' clean boundaries this method missed its lab check, as in earlier studies, since real polycrystals resisted up to several times as much.", "the_dilute_site": {"about": "In r²SCAN, PBEsol and RPBE, on r²SCAN's structures, scaled to each method's lattice, at a fixed length and at 0 K. A negative energy favours the boundary over the guest's lowest such site in the bulk. In 20 tests, twice the area moved such an energy by about 0.04 eV on average (3 to 6% of the mean size), and by 0.2 eV at most. The lab check above isn't of these energies.", "sort": "in place of Si", "distance_from_the_boundary's_plane_A": 2.01, "segregation_energy_eV": {"r²SCAN": 0.01, "PBEsol": 0.0, "RPBE": 0.0}}, "by_coverage": [{"guests_per_nm2": 0.88, "guests'_spacing_along_their_rows_and_between_those_A": [11.2, 10.1], "doubts": ["Some of these results are doubtful; see the notes after them."], "results": {"r²SCAN": {"specific_resistance_fOhm_m2": 0.842, "conductance_per_fOhm_m2": 0.4038, "perfect_crystal's_ballistic_conductance_per_fOhm_m2": 0.612, "percent_of_channels_reflected": 34.0, "program's_estimate_of_the_k_sum's_error_in_the_conductance_percent": 0.7}, "PBEsol": {"specific_resistance_fOhm_m2": 0.795, "conductance_per_fOhm_m2": 0.4113, "perfect_crystal's_ballistic_conductance_per_fOhm_m2": 0.611, "percent_of_channels_reflected": 32.7, "program's_estimate_of_the_k_sum's_error_in_the_conductance_percent": 0.7}, "LAK": {"specific_resistance_fOhm_m2": 0.825, "conductance_per_fOhm_m2": 0.4081, "perfect_crystal's_ballistic_conductance_per_fOhm_m2": 0.615, "percent_of_channels_reflected": 33.7, "program's_estimate_of_the_k_sum's_error_in_the_conductance_percent": 0.6}}, "clean_boundary's_specific_resistance_fOhm_m2": {"r²SCAN": 0.827, "PBEsol": 0.783, "LAK": 0.814}, "added_resistance_fOhm_m2": {"r²SCAN": 0.015, "PBEsol": 0.012, "LAK": 0.011}, "added_as_percent_of_the_clean": {"r²SCAN": 2, "PBEsol": 2, "LAK": 1}, "agreement": "The change is within our margin of 3% in every method.", "in_r²SCAN": {"guest's_neighbours_within_1.25_times_its_shortest_bonds_A": {"Si": [2.51, 2.57, 2.66, 2.68, 2.72, 3.15, 3.17], "Ti": [2.63, 2.66, 2.78, 2.81, 2.82]}, "widening_over_the_clean_boundary_A": 0.02, "grains'_slide_from_the_start_A": 0.01, "largest_change_in_a_distance_under_3.5_A_from_the_start_A": 0.0, "guest's_Bader_charge_e": 1.07}, "notes_on_the_results": {"doubts": ["In r²SCAN and PBEsol and LAK this cell or the clean one lacks the second, refined self-consistent run, so their difference is less sure."]}}, {"guests_per_nm2": 3.53, "guests'_spacing_along_their_rows_and_between_those_A": [4.8, 5.9], "doubts": ["Some of these results are doubtful; see the notes after them."], "results": {"r²SCAN": {"specific_resistance_fOhm_m2": 0.964, "conductance_per_fOhm_m2": 0.3846, "perfect_crystal's_ballistic_conductance_per_fOhm_m2": 0.611, "percent_of_channels_reflected": 37.1, "program's_estimate_of_the_k_sum's_error_in_the_conductance_percent": 0.6}, "PBEsol": {"specific_resistance_fOhm_m2": 0.918, "conductance_per_fOhm_m2": 0.3914, "perfect_crystal's_ballistic_conductance_per_fOhm_m2": 0.611, "percent_of_channels_reflected": 35.9, "program's_estimate_of_the_k_sum's_error_in_the_conductance_percent": 0.6}, "LAK": {"specific_resistance_fOhm_m2": 0.939, "conductance_per_fOhm_m2": 0.3899, "perfect_crystal's_ballistic_conductance_per_fOhm_m2": 0.615, "percent_of_channels_reflected": 36.6, "program's_estimate_of_the_k_sum's_error_in_the_conductance_percent": 0.6}}, "clean_boundary's_specific_resistance_fOhm_m2": {"r²SCAN": 0.827, "PBEsol": 0.783, "LAK": 0.814}, "added_resistance_fOhm_m2": {"r²SCAN": 0.138, "PBEsol": 0.135, "LAK": 0.125}, "added_as_percent_of_the_clean": {"r²SCAN": 17, "PBEsol": 17, "LAK": 15}, "agreement": "All 3 methods with a value have it raise the resistance, by 15% to 17%.", "in_r²SCAN": {"guest's_neighbours_within_1.25_times_its_shortest_bonds_A": {"Si": [2.52, 2.58, 2.68, 2.71, 2.74, 3.17], "Ti": [2.64, 2.67, 2.77, 2.8, 2.81]}, "widening_over_the_clean_boundary_A": 0.08, "grains'_slide_from_the_start_A": 0.03, "largest_change_in_a_distance_under_3.5_A_from_the_start_A": 0.05, "guest's_Bader_charge_e": 0.96}, "notes_on_the_results": {"doubts": ["In r²SCAN and PBEsol and LAK this cell or the clean one lacks the second, refined self-consistent run, so their difference is less sure."]}}], "the_boundary": {"about": "In r²SCAN, for the clean boundary in the periodic bicrystal. A bond joins unlike atoms within 3.47 Å. An atom is disturbed if its neighbours lie, as a root mean square, over a tenth of the shortest bond from their places in either grain.", "lattice_constants_A": [4.779, 8.228, 8.521], "energy_J_m2": 0.273, "excess_volume_A3_per_A2": 0.12, "repeat's_area_A2": 28.3, "the_boundary's_plane_is": "a mirror", "disturbed_atoms_per_nm2": 35.3, "net_bonds_missing_per_nm2": 0.0, "shortest_distances_A": {"bicrystal": {"Si–Si": 2.31, "Si–Ti": 2.48, "Ti–Ti": 3.18}, "bulk": {"Si–Si": 2.52, "Si–Ti": 2.55, "Ti–Ti": 3.19}}}, "structure_at_3.53_guests_per_nm2": {"guest's_place_among_the_atoms_between_counted_from_0": 14, "repeat_in_the_plane_A": [[4.7789, 0.0, 0.0], [0.0, 5.9227, 0.0]], "lower_crystal": {"fills_the_heights_below_A": 2.532, "vectors_A": [[-4.7789, 0.0, 0.0], [0.0, -5.9227, 0.0], [2.3894, 2.8576, 2.9596]], "atoms_A": [["Ti", 4.181, 1.484, 5.973], ["Ti", 2.986, 1.588, 3.013], ["Si", 1.792, 0.763, -0.908], ["Si", 1.792, 2.621, 1.016], ["Si", 2.986, -0.341, 1.016], ["Si", 2.986, 3.517, 5.011]]}, "atoms_between_A": [["Ti", 1.791, 4.547, 3.011], ["Ti", 2.987, 1.585, 3.011], ["Si", 4.179, 5.476, 3.976], ["Si", 0.598, 2.514, 3.977], ["Si", 2.982, 3.506, 5.008], ["Si", 1.792, 0.554, 5.008], ["Ti", 0.6, 4.446, 5.965], ["Ti", 4.182, 1.483, 5.97], ["Si", 2.999, 5.361, 6.923], ["Si", 1.783, 2.428, 6.975], ["Si", 0.59, 0.444, 7.964], ["Si", 4.196, 3.418, 7.967], ["Ti", 3.003, 1.335, 8.909], ["Ti", 1.818, 4.385, 8.926], ["Al", 0.595, 2.3, 9.975], ["Si", 4.213, 5.252, 10.008], ["Si", 3.002, 3.219, 10.815], ["Si", 1.809, 0.281, 10.86], ["Ti", 0.642, 4.211, 12.037], ["Ti", 4.135, 1.185, 12.055], ["Si", 3.0, 3.248, 13.153], ["Si", 1.782, 0.285, 13.172], ["Si", 0.607, 2.291, 14.001], ["Si", 4.176, 5.236, 14.021], ["Ti", 3.006, 1.36, 15.039], ["Ti", 1.784, 4.315, 15.044], ["Si", 0.596, 0.423, 15.998], ["Si", 4.196, 3.383, 15.998], ["Si", 1.796, 2.377, 17.033], ["Si", 2.995, 5.339, 17.035], ["Ti", 0.602, 4.414, 17.993], ["Ti", 4.19, 1.452, 17.994], ["Si", 2.995, 3.483, 18.954], ["Si", 1.797, 0.522, 18.954], ["Si", 4.187, 5.447, 19.987], ["Si", 0.605, 2.485, 19.987], ["Ti", 2.994, 1.556, 20.951], ["Ti", 1.798, 4.517, 20.951]], "upper_crystal": {"fills_the_heights_above_A": 21.432, "vectors_A": [[4.7789, 0.0, 0.0], [0.0, 5.9227, 0.0], [-2.3894, -2.8576, 2.9596]], "atoms_A": [["Ti", 0.604, 4.415, 17.991], ["Ti", 1.798, 4.311, 15.032], ["Si", 2.993, 5.136, 11.11], ["Si", 2.993, 3.279, 13.034], ["Si", 1.798, 6.24, 13.034], ["Si", 1.798, 2.382, 17.029]]}}, "notes_on_the_results": {"doubts": ["In r²SCAN the guest hardly binds to this boundary, if at all, so it wouldn't gather there. Its site lies 2.0 Å from the plane."]}, "run_times": ["r²SCAN relaxation between two leads, in our DFT code (66 atoms): 9 s on one H200.", "r²SCAN relaxation of a bicrystal and its third vector, in our DFT code (192 atoms): 113 s on 32 vCPUs (AMD EPYC).", "r²SCAN relaxation of a bicrystal and its third vector, in our DFT code (192 atoms): 12 s on one H200.", "r²SCAN relaxation between two leads, in our DFT code, 2 runs (66 to 264 atoms): 33 to 723 s each on 32 vCPUs (AMD EPYC, Intel Xeon).", "r²SCAN transmission in our DFT code (392 atoms): 637 s on one H100.", "PBEsol transmission in our DFT code (392 atoms): 627 s on one H100.", "LAK transmission in our DFT code (392 atoms): 946 s on one H100.", "r²SCAN transmission in our DFT code, 2 runs (98 atoms): 1,299 to 1,300 s each on 32 vCPUs (Intel Xeon).", "PBEsol transmission in our DFT code, 2 runs (98 atoms): 476 to 1,155 s each on 32 vCPUs (Intel Xeon).", "LAK transmission in our DFT code, 2 runs (98 atoms): 1,517 to 1,894 s each on 32 vCPUs (Intel Xeon).", "r²SCAN relaxation of a bicrystal and its third vector, in our DFT code, 2 runs (48 atoms): 20 to 32 s each on 16 vCPUs (AMD EPYC)."]}